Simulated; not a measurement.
{"formula": "La2InAlO6", "space_group": "P2_1/c", "property": "refractive index and optical absorption", "method": {"name": "r²SCAN by independent particles, moved to HSE06's gap, without excitons, local fields, phonons or spin–orbit coupling", "program": "dft", "known_error": "In our tests on 54 crystals with direct gaps over 1.2 eV, it missed the refractive index measured below the gap by 3% on average, while Abbe numbers were about a quarter too high, and absorption near the edge was often only half the measured."}, "notes": ["r²SCAN misplaces the f levels of La, so the transitions from or to them are unreliable.", "The remaining notes are on the crystal's structure and ground state.", "The gap in r²SCAN is typically 20 to 30% too narrow, by our tests."], "structure": {"cell": {"a": 5.592, "b": 5.634, "c": 9.676, "beta": 124.88}, "sites": [["La", "4e", 0.2594, 0.0341, 0.7505], ["In", "2a", 0, 0, 0], ["Al", "2d", 0.5, 0, 0.5], ["O", "4e", 0.1815, 0.0205, 0.2649], ["O", "4e", 0.2727, 0.7001, 0.0436], ["O", "4e", 0.3483, 0.2266, 0.0463]], "relaxed_in": "r²SCAN", "starting_structure": "a calculated one from the Alexandria database"}, "values": {"refractive_index_at_long_wavelengths": 2.02, "electronic_permittivity": 4.08, "refractive_index_at_589_nm": 2.06, "refractive_index_at_589_nm_by_polarisation": {"nearly perpendicular to the ab plane": 2.04, "along b": 2.05, "at 5° from a": 2.07}, "birefringence_at_long_wavelengths": 0.027, "birefringence_at_589_nm": 0.028, "abbe_number": 42, "onset_of_direct_absorption_at_1_per_μm_eV": 5.97, "onset_above_band_gap_eV": 0.25, "onset_of_direct_absorption_at_10_per_μm_eV": 6.3, "direct_absorption_at_589_nm_per_μm": 0, "efficiency_of_an_ideal_solar_cell_0.5_μm_thick_by_direct_absorption_percent": 0.0}, "ground_state": {"method": "r²SCAN", "program": "dft", "energy_above_hull_meV_per_atom": 37, "magnetic_order": "none"}, "notes_on_the_results": {"notes": ["Every transition is moved up by 0.97 eV, which makes the least direct gap 5.96 eV, as in HSE06. The band gap in HSE06 is 5.73 eV, and without phonons nothing is absorbed between the two.", "The transition across r²SCAN's least direct gap, at Γ, is allowed: its Kane energy 2|p|²/m is 2.47 eV, as a mean over polarisations. Another strong transition lies only 0.08 eV higher, and isn't counted.", "Some polarisation reaches 1 per μm at 5.96 eV, and at 6.06 eV all of them do, a spread of 0.10 eV. The first polarisation lies along b and the last at 16° from a, 90° apart.", "Up to 13 eV, the mean ε₂, smoothed, has peaks of 5.9 at 8.5 eV and 5.7 at 10.5 eV.", "The onsets share the error of HSE06's gap. In our tests on crystals other than halides to which it gave 4 to 6 eV, HSE06 missed 14 measured band gaps by 0.4 eV on average, nearly always too narrow, and 28 edges of absorption by as much, either way."]}, "run_times": {"this_property": ["HSE06 single point with band energies (20 atoms, 24 k-points, bands at 5 k-points): 28 s on 16 vCPUs (AMD EPYC).", "r²SCAN single point with independent-particle optics, 2 runs (20 atoms, 72 k-points): 34 s (1 k-point for the optics, 85 empty bands) and 9.3 min (104 empty bands) on 4 vCPUs (AMD EPYC).", "Together these used 47 vCPU-minutes."]}}